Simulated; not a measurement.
{"formula": "Hf8ON2", "space_group": "C2/m", "property": "electric field gradients and quadrupole couplings", "method": {"name": "r²SCAN", "program": "dft", "known_error": "In our tests on 74 crystals, 83 quadrupole couplings of various elements lay typically 10% from the measured ones, and within 25% four times in five, though small ones can be far off."}, "notes": ["The gradients are for atoms at rest. Vzz is the tensor's principal value of largest size. A coupling is the size of eQVzz/h, for the isotope's tabulated quadrupole moment Q (Stone, IAEA, INDC(NDS)-0833, 2021). A site's number counts its element's sites in the structure's order.", "Spin–orbit coupling is left out, which can move the gradients at and beside Hf. In our tests it moved some heavy elements' by next to nothing, and Bi's in Bi₂Se₃ by over half."], "caution": "Some of these results are doubtful; see the notes after them.", "values": {"sites": {"Hf1": {"Vzz_1e21_V_per_m2": -23.4, "asymmetry": 0.51, "isotope": "177Hf", "quadrupole_coupling_size_MHz": 1907, "highest_NQR_line_MHz": 397}, "Hf2": {"Vzz_1e21_V_per_m2": -16.0, "asymmetry": 0.72, "isotope": "177Hf", "quadrupole_coupling_size_MHz": 1303, "highest_NQR_line_MHz": 264}, "Hf3": {"Vzz_1e21_V_per_m2": -21.0, "asymmetry": 0.33, "isotope": "177Hf", "quadrupole_coupling_size_MHz": 1712, "highest_NQR_line_MHz": 363}, "O": {"Vzz_1e21_V_per_m2": -1.23, "asymmetry": 0.43, "isotope": "17O", "quadrupole_coupling_size_MHz": 0.762, "highest_NQR_line_MHz": 0.221}, "N": {"Vzz_1e21_V_per_m2": 2.71, "asymmetry": 0.39, "Vzz_axis": "along c (towards a neighbouring Hf)", "isotope": "14N", "quadrupole_coupling_size_MHz": 1.34, "highest_NQR_line_MHz": 1.14}}}, "structure": {"cell": {"a": 10.079, "b": 7.569, "c": 4.828, "beta": 91.14}, "sites": [["Hf", "4i", 0.1735, 0, 0.7336], ["Hf", "4i", 0.3873, 0, 0.2465], ["Hf", "8j", 0.1065, 0.2142, 0.2397], ["O", "2a", 0, 0, 0], ["N", "4i", 0.3868, 0, 0.7403]], "relaxed_in": "r²SCAN", "starting_structure": "a calculated one from the Alexandria database"}, "ground_state": {"method": "r²SCAN", "program": "dft", "energy_above_hull_meV_per_atom": 31, "magnetic_order": "none"}, "notes_on_the_results": {"notes": ["By Löwdin's projections, N's p orbital along the axis of Vzz holds 1.36 electrons, and the two across it 1.42 each on average. These counts move charge from anions to cations, so they compare only between sites with like neighbours, and to about 0.03 electron. In our tests an imbalance of under 0.2 electron followed the gradient poorly.", "At Hf1, Hf2, Hf3 and O, a coarser mesh of k-points may change the gradient by up to a quarter, or by 0.04 × 10²¹ V/m² where it is small."]}, "run_times": {"this_property": ["r²SCAN single point with electric field gradients, 2 runs (11 atoms): 19 s (480 k-points) and 24 s (1,100 k-points) on 16 vCPUs (AMD EPYC).", "r²SCAN single point (11 atoms, 480 k-points): 26 s on 16 vCPUs (AMD EPYC).", "Together these used 18 vCPU-minutes."]}}